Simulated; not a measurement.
{"formula": "Sr2Cu4SnSb3", "space_group": "P-4m2", "property": "Mössbauer parameters", "of": {"nucleus": "121Sb"}, "method": {"name": "r²SCAN", "program": "dft", "known_error": "In our tests its isomer shifts missed 16 measured ones by 0.5 mm/s on average, and its quadrupole couplings missed 83 measured ones of various elements, three of them Sb's, by 10% in the median."}, "notes": ["The parameters are for atoms at rest. Velocities are for the γ ray of 37.13 keV. The coupling is eQVzz, for the ground level's tabulated quadrupole moment Q of −543 mb (Stone, IAEA, INDC(NDS)-0833, 2021). A site's number counts its element's sites in the structure's order.", "The isomer shift is against InSb, from the density at the nucleus by a straight line that is fitted to the measured shifts of 16 sites. In our tests that line put InSb itself at +0.47 mm/s, and not at zero. How well it ranks similar crystals hasn't been tested.", "Spin–orbit coupling is left out, which can move the gradients at and beside Sn and Sb. In our tests it moved some heavy elements' by next to nothing, and Bi's in Bi₂Se₃ by over half."], "caution": "Some of these results are doubtful; see the notes after them.", "structure": {"cell": {"a": 4.516, "c": 10.917}, "sites": [["Sr", "2g", 0, 0.5, 0.2373], ["Cu", "1a", 0, 0, 0], ["Cu", "1b", 0.5, 0.5, 0], ["Cu", "2g", 0, 0.5, 0.6355], ["Sn", "1c", 0.5, 0.5, 0.5], ["Sb", "1d", 0, 0, 0.5], ["Sb", "2g", 0, 0.5, 0.8711]], "relaxed_in": "r²SCAN", "starting_structure": "a calculated one from the Alexandria database"}, "values": {"sites": {"Sb1": {"isomer_shift_mm_per_s": -0.41, "quadrupole_coupling_mm_per_s": 8.84, "Vzz_1e21_V_per_m2": -20.2, "asymmetry": 0, "Vzz_axis": "along c"}, "Sb2": {"isomer_shift_mm_per_s": 1.82, "quadrupole_coupling_mm_per_s": 0.35, "Vzz_1e21_V_per_m2": -0.79, "asymmetry": 0.78, "Vzz_axis": "at right angles to c"}}, "mean_isomer_shift_mm_per_s": 1.08}, "ground_state": {"method": "r²SCAN", "program": "dft", "energy_above_hull_meV_per_atom": 14, "magnetic_order": "none"}, "notes_on_the_results": {"notes": ["At Sb2, a coarser mesh of k-points changes the quadrupole coupling by 0.02 mm/s.", "By Löwdin's projections, Sb1's valence shell holds 1.63 s and 3.62 p electrons, of which the p orbital along the axis of Vzz holds 1.39 electrons, and the two across it 1.12 each on average; Sb2's valence shell holds 1.54 s and 4.05 p electrons, of which the p orbital along the axis of Vzz holds 1.35 electrons, and the two across it 1.35 each on average. These counts move charge from anions to cations, so they compare only between sites with like neighbours, and to about 0.03 electron. In our tests such counts followed large changes of a gradient, but not always those of about 10%. In a few test crystals an s electron was worth about −19 mm/s of shift, and a p electron +1."]}, "run_times": {"this_property": ["r²SCAN single point with electric field gradients (10 atoms, 1,690 k-points): 34 s on 16 vCPUs (AMD EPYC).", "r²SCAN single point with electric field gradients (10 atoms, 784 k-points): 65 s on 4 vCPUs (AMD EPYC).", "r²SCAN single point (10 atoms, 384 k-points): 53 s on 4 vCPUs (AMD EPYC).", "Together these used 17 vCPU-minutes."]}}